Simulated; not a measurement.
{"formula": "Mn3O5F", "space_group": "P2/m", "property": "magnetic ground state among collinear orders", "method": {"name": "r²SCAN+U (U = 1.7 eV on Mn)", "program": "dft", "known_error": "On oxides and halides with a U in our tests, it told rightly whether a magnet has a net moment or is an antiferromagnet in 158 of 184, missed measured ordered moments by 0.3 μB on average, and gave an order to 10 of 11 that really have none. Its competing phases and elements may have used any of our builds. Put on one zero, their energies agreed within 0.13 meV per atom in nine of ten, but about one magnetic run in fifty ended in another state."}, "notes": ["The moments are spins alone, and a site's is that within a sphere whose radius is about 0.4 of its atom's shortest bond.", "A label such as Mn1 counts that element's sites, in the structure's order.", "The polarisation is averaged over about 0.1 eV."], "caution": "Some of these results are doubtful; see the notes after them.", "values": {"magnetic_order": "ferromagnetic", "kind_of_order_is_decided_in_this_method": true, "net_moment_μB_per_formula_unit": 10.0, "magnetisation_T": 1.32, "site_moments_μB": {"Mn1": 2.93, "Mn2": 2.94, "Mn3": 3.14, "Mn4": 2.86, "O1": -0.05, "O2": -0.06, "O3": -0.06, "O4": -0.08, "O5": -0.11}, "spin_polarisation_at_fermi_level_percent": 100, "whole_band_gap_of_the_insulating_spin_eV": 2.55, "list_of_orders": [{"order": "parallel spins", "energy_meV_per_magnetic_atom": 0}, {"order": "spins opposed in none of the Mn1–Mn1 pairs at 2.96 Å, none of the Mn1–Mn4 pairs at 3.42 Å, all at 3.44 Å, all of the Mn3–Mn4 pairs at 3.45 Å and none at 3.78 Å", "energy_meV_per_magnetic_atom": 15.9}, {"order": "spins opposed in none of the Mn1–Mn1 pairs at 2.96 Å, all of the Mn1–Mn4 pairs at 3.42 Å, all at 3.44 Å, none of the Mn3–Mn4 pairs at 3.45 Å and none at 3.78 Å", "energy_meV_per_magnetic_atom": 17.8}, {"order": "spins opposed in all of the Mn1–Mn1 pairs at 2.96 Å, half of the Mn1–Mn4 pairs at 3.42 Å, half at 3.44 Å, half of the Mn3–Mn4 pairs at 3.45 Å and half at 3.78 Å", "energy_meV_per_magnetic_atom": 92}]}, "structure": {"cell": {"a": 4.465, "b": 2.96, "c": 13.408, "beta": 92.03}, "sites": [["Mn", "1a", 0, 0, 0], ["Mn", "1h", 0.5, 0.5, 0.5], ["Mn", "2m", 0.02, 0, 0.6601], ["Mn", "2n", 0.479, 0.5, 0.8402], ["O", "2m", 0.2975, 0, 0.7703], ["O", "2m", 0.3127, 0, 0.1007], ["O", "2m", 0.3043, 0, 0.4345], ["O", "2n", 0.1866, 0.5, 0.9353], ["O", "2n", 0.2016, 0.5, 0.6012], ["F", "2n", 0.206, 0.5, 0.2661]], "relaxed_in": "r²SCAN+U (U = 1.7 eV on Mn)", "starting_structure": "a calculated one from the Materials Project"}, "ground_state": {"method": "r²SCAN+U", "program": "dft", "energy_above_hull_meV_per_atom": 38}, "notes_on_the_results": {"notes": ["By their coarse meshes of k-points, the list's energies can be several meV off.", "This is the lowest state found from 35 collinear starts. The list's distances and energies, per Mn, are from rougher runs with fewer k-points, on the structure relaxed from parallel spins. With the two compared states relaxed and with the full k-points, the best other state (spins opposed in none of the Mn1–Mn1 pairs at 2.96 Å, all of Mn1–Mn4 at 3.42 Å, all at 3.44 Å, none of Mn3–Mn4 at 3.45 Å and none at 3.78 Å) lies 7.9 meV per Mn higher. The list leaves out further states, from +19.0 up.", "The electrons with a U may settle in several states, and this is the lowest that a search found in this cell.", "It is a half-metal, with its gap in the minority spin.", "The crystal comes out as a metal with its U, which suits insulators: a U favours moments, and an order of charges or orbitals that would open a gap can be missed."]}}